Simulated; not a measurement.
{"formula": "YSc5Al6", "space_group": "Immm", "property": "optical response and colour of a metal", "method": {"name": "r²SCAN", "program": "dft", "known_error": "In our tests on 21 metals, its reflectance near 633 nm missed the measured one by 4 percentage points in the median, but by 19 to 28 in copper, TiN and AuAl₂, and in an earlier test by 38 in VN."}, "notes": ["The spectrum is that of independent particles, without local fields or spin–orbit coupling. The free electrons' damping isn't calculated, but taken as 0.1 eV. The transitions between bands are smeared by 0.1 eV, and their lifetimes, which would smooth peaks and dips, are left out.", "A reflectance is a flat surface's at normal incidence, and the colour is that of its mirror reflection in daylight. They and ε are means over polarisations. The film is free-standing and has that mean ε, and the sunlight is AM1.5G. The sphere is far smaller than the wavelength, and a value for a range is a mean over photon energy.", "The lowest plasmon is taken as the first energy at which ε₁ rises through zero with an ε₂ under 2, or under 5 if that zero is sharp. The strongest peak of energy loss can lie far higher. Over 8 eV ε₁ often grazes zero, so the plasmon can be many eV wide, and another zero could have counted. Its energy hasn't been tested against measurement."], "values": {"unscreened_plasma_energy_of_free_electrons_eV": 3.27, "polarisation_of_plasmon_and_onset": "none, as they are those of the mean ε", "lowest_plasmon_eV": 14.39, "interband_onset_eV": null, "reflectance_percent": {"450 nm": 55, "550 nm": 61, "633 nm": 61, "650 nm": 61}, "permittivity_at_633_nm": {"ε1": -0.68, "ε2": 31}, "interband_ε2": {"0.5 eV": 9.2, "0.75 eV": 14, "1 eV": 18, "1.25 eV": 25, "1.5 eV": 37, "2 eV": 30, "3 eV": 14, "5 eV": 5.6}, "plasmonic_quality_−ε1/ε2_at_633_nm": 0.02, "colour_CIELAB": {"L*": 82, "a*": -1, "b*": 4, "C*": 4}, "sunlight_absorbed_by_an_opaque_piece_percent": 43, "daylight_through_a_10_nm_film_percent": 17, "width_of_hyperbolic_range_eV": 0.0, "absorption_of_a_small_sphere_in_water_um2_per_um3": {"400 to 700 nm": 14, "700 to 1350 nm": 3.0}, "mean_interband_ε2_from_800_to_2500_nm": 21}, "structure": {"cell": {"a": 4.825, "b": 6.809, "c": 14.48}, "sites": [["Y", "2a", 0, 0, 0], ["Sc", "2d", 0.5, 0, 0.5], ["Sc", "4i", 0, 0, 0.3309], ["Sc", "4j", 0.5, 0, 0.1628], ["Al", "4h", 0, 0.2316, 0.5], ["Al", "8l", 0, 0.2594, 0.1708]], "relaxed_in": "r²SCAN", "starting_structure": "a calculated one from the Alexandria database"}, "ground_state": {"method": "r²SCAN", "program": "dft", "energy_above_hull_meV_per_atom": 27, "magnetic_order": "none"}, "notes_on_the_results": {"notes": ["The mean ε₁ first rises through zero at 0.60 eV, but with an ε₂ of 17 that is too damped to count as a plasmon. The lowest zero that is sharp, or has little loss, is the plasmon at 14.39 eV.", "Up to 8 eV, the mean ε₂ of the transitions between bands has local peaks of 39 at 1.6 eV and 9.5 at 6.2 eV. It is already over 1 at 0.3 eV, the lowest energy that is looked at, so no onset is given. A clear window, in which it stays under 1 just above the plasmon, is looked for only where the plasmon lies under 5 eV.", "Between 0.5 and 5 eV, a small sphere of it in water absorbs with its most prominent peak at 4.85 eV, where its cross-section for each volume is 85 μm² per μm³ and ε is −2.1 + 5.5i for the polarisation that absorbs most. The sphere's plasmon needs ε₁ near −3.5 and a small ε₂.", "From 5.40 eV to 5.90 eV, ε₁ is negative for one polarisation and positive for another, and that is the widest of several such stretches. But to count as hyperbolic it has to be larger in size than ε₂ in both, and no such range is 0.05 eV wide. Within that stretch it comes nearest at 5.86 eV, where ε is 0.03 + 7.9i along a, 0.39 + 8.4i along b and −0.30 + 7.7i along c."]}, "run_times": {"this_property": ["r²SCAN single point with independent-particle optics (12 atoms, 243 k-points, 143 bands, k·p interpolation between the k-points): 2.1 min on 4 vCPUs (AMD EPYC)."]}}